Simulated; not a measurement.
{"material": "amorphous SiO₂/largely crystalline HfO₂ with an oxide layer of 75% Al and 25% Te", "family": "dipole layers between amorphous silica and largely crystalline hafnia", "design": {"dopant": "Al", "codopant": "Te", "share": 25}, "added_cations_1e14_per_cm2": {"Al": 5.44, "Te": 1.81}, "method": "Learned potentials made this structure. NEP89 quenched the two films, and PET-MAD relaxed them, and then, with every mass set to 25 u, melted the middle of the stack at 5000 K, held it at 3200 K for 4.5 ps, cooled it to 1400 K in 9 ps and then to 100 K, and relaxed it. r²SCAN at 500 eV (PAW, Γ point, dipole correction) then relaxed it for up to 12 steps, towards 0.12 eV/Å. Atoms tagged 0 stayed where the potentials put them, and those tagged 2 moved as one body. The undoped stacks' and crystalline oxides' values were calculated beforehand in the DFT code, with the same PAW files. A threshold shift is the vacuum step of a blank, which is the same stack with a layer of HfO₂, less this stack's.", "check_against_measurements": "This method missed its check: for six elements, differences between mean shifts were 0.32 V off, where 0.25 was allowed and predicting no change gives 0.44. That supports a large change's direction, and not its size. The other quantities are unchecked. Measured with Al alone, in other stacks: +40 mV for each 10¹⁴/cm² (Suarez-Segovia et al., IEEE Electron Device Letters), and +0.12 V for 0.56 nm of its oxide (Zheng et al., IEEE Transactions on Electron Devices, 2022). No measured shift was compared for Te.", "limits": "There is no silicon channel, gate metal or fixed charge, and the layer was put at the interface by hand. The potentials have no explicit long-range electrostatics. PET-MAD's energies favour large dipoles more than r²SCAN's do, so it probably exaggerates differences between layers. The slab's free faces can set its gap. The melt's height is fixed by an assumed volume for each oxide, which the added thickness mostly repeats.", "note": "This is one small glass. Its step scatters from glass to glass by 0.6 to 1.2 V, depending on the layer, so only the mean of many is a prediction. A state's shares are as the DFT code divides it among the atoms, and another division would give other shares.", "zero_of_the_shifts": "The blank only adds HfO₂ to HfO₂, which should shift nothing, yet its vacuum step lies 0.26 ± 0.05 V from that of the stack with no layer, for an unknown cause. So the zero of these shifts is unsure by about that much, and those from the blank were mostly more negative than the measured ones. This layer's mean shift is negative from the blank and positive from the stack with no layer, so the calculation doesn't show which way it moves a threshold.", "threshold_shift_of_all_cells_V": {"mean": -0.056, "standard_error": 0.079, "cells": 127, "mean_from_the_stack_with_no_layer": 0.21}, "r2SCAN": {"vacuum_step_hafnia_less_silica_eV": -1.051, "slab_gap_eV": 2.499, "highest_filled_state_shares": {"Si": 0.0, "O": 0.94, "Hf": 0.04, "Al": 0.0, "Te": 0.01}, "lowest_empty_state_shares": {"Si": 0.03, "O": 0.46, "Hf": 0.02, "Al": 0.01, "Te": 0.49}, "threshold_shift_V": -0.493, "largest_force_left_eV_per_angstrom": 0.102, "dopants": {"Al": {"effective_coordination_number": 3.91, "oxygen_bond_angstrom": 1.77, "share_of_its_oxygens_on_Si": 0.39, "share_of_its_oxygens_on_Hf": 0.5}, "Te": {"effective_coordination_number": 3.42, "oxygen_bond_angstrom": 1.959, "share_of_its_oxygens_on_Si": 0.43, "share_of_its_oxygens_on_Hf": 0.71}}, "Si_O_Si_bridges": 41, "oxygens_on_one_Si": 14, "O_O_bonds": 0}, "structure_from_the_learned_potentials": {"cell_angstrom": [10.5, 10.5, 29.0], "elements": "Si O Si Si Si O O O O Si O O Si O O O O O Si O O Si O O Si Si O Si O Si O O O O Si O O Si O Si O O O Si Si O Si Si Si O Si O O O Si O O O O O O O O Si O O O O O Si O O Hf O Hf O O O O O O Hf O O O Hf Hf O Hf O O Hf Hf Hf O O Hf O Hf O O Hf Hf Hf O Hf O O O Hf O O Hf Hf Hf O O O O O O Hf O O Hf O O O O O O O O O O Hf O O Hf Hf O O O O O O O Al O O Al O O O O Te Al O Al O Al Al O Te O", "tags": "000010011100010000011100110110011101101110000110110000111001101111001000221212122212212122222111211121122122221122122121122111222221111112111111111111111111111111111", "positions_angstrom": [[8.664, 9.329, 6.34], [10.185, 8.838, 6.279], [7.684, 6.596, 6.193], [7.259, 2.282, 8.619], [7.876, 8.816, 11.712], [2.057, 10.131, 6.261], [5.978, 1.662, 7.825], [2.513, 6.302, 12.309], [3.817, 8.616, 12.534], [2.794, 2.392, 9.184], [9.453, 3.037, 5.346], [3.985, 9.291, 7.736], [4.941, 5.082, 6.366], [9.9, 1.924, 10.599], [10.035, 4.465, 7.595], [1.264, 8.725, 8.325], [8.048, 9.364, 7.86], [1.68, 3.224, 8.392], [7.469, 8.053, 8.659], [5.079, 6.295, 13.116], [3.3, 7.589, 9.567], [1.026, 2.745, 13.876], [6.226, 5.941, 5.85], [8.746, 0.332, 5.73], [5.302, 4.354, 9.292], [3.684, 7.011, 13.203], [8.416, 2.32, 7.504], [8.54, 1.262, 11.219], [4.182, 3.169, 9.431], [5.539, 1.998, 6.279], [4.389, 0.881, 6.009], [10.338, 5.975, 12.695], [0.82, 7.284, 10.554], [7.513, 1.388, 9.95], [3.386, 0.126, 7.05], [2.019, 2.224, 10.625], [0.468, 4.444, 10.107], [2.026, 5.938, 6.214], [8.791, 10.169, 11.554], [4.93, 9.701, 11.843], [6.809, 3.766, 9.054], [6.88, 1.986, 5.356], [7.811, 8.13, 5.592], [4.512, 8.522, 9.037], [0.859, 4.606, 8.509], [5.434, 3.27, 13.09], [0.582, 2.99, 10.915], [1.22, 8.806, 6.703], [0.992, 6.854, 12.114], [5.372, 5.139, 10.672], [9.922, 4.499, 5.966], [8.8, 5.603, 5.571], [1.813, 5.718, 7.814], [5.887, 7.891, 8.519], [0.112, 0.555, 15.712], [0.421, 3.271, 12.48], [6.424, 9.38, 12.259], [4.932, 5.23, 7.97], [3.539, 5.602, 5.748], [1.974, 9.579, 10.742], [2.598, 2.561, 13.647], [0.9, 5.006, 5.45], [4.823, 9.585, 10.246], [1.824, 8.276, 9.755], [7.822, 8.131, 10.226], [8.287, 7.708, 12.769], [4.967, 3.49, 6.055], [1.839, 7.519, 5.96], [4.314, 0.572, 12.477], [8.409, 1.913, 5.932], [7.998, 6.759, 7.807], [3.024, 1.074, 8.294], [6.284, 5.248, 22.128], [7.396, 3.498, 21.838], [5.16, 10.457, 19.081], [10.117, 10.495, 21.64], [0.051, 9.446, 15.528], [7.726, 1.749, 23.652], [4.978, 9.734, 17.15], [4.917, 1.745, 23.604], [10.116, 3.491, 21.636], [3.62, 10.495, 23.227], [0.939, 2.016, 19.934], [2.148, 10.494, 21.835], [7.397, 10.5, 21.838], [5.314, 7.226, 19.413], [1.032, 1.745, 22.117], [8.678, 5.279, 19.859], [1.034, 8.745, 22.12], [2.475, 8.746, 23.649], [2.475, 1.748, 23.643], [8.872, 3.495, 23.225], [1.034, 5.244, 22.118], [10.086, 4.972, 16.268], [6.652, 7.262, 17.902], [7.999, 1.978, 12.554], [6.285, 8.749, 22.126], [9.005, 3.816, 17.539], [9.88, 6.944, 19.626], [8.843, 1.83, 19.252], [4.868, 10.498, 21.644], [5.157, 3.489, 19.49], [2.782, 5.118, 17.298], [8.871, 10.497, 23.227], [7.728, 5.246, 23.654], [1.556, 8.096, 15.477], [10.169, 1.746, 23.596], [4.918, 5.247, 23.602], [2.146, 6.995, 21.836], [6.281, 1.748, 22.127], [6.006, 2.994, 17.698], [1.07, 8.177, 19.666], [3.62, 6.994, 23.228], [3.618, 3.495, 23.227], [8.342, 10.237, 19.659], [10.115, 6.994, 21.636], [4.918, 8.745, 23.599], [3.577, 1.064, 18.248], [2.475, 5.245, 23.648], [8.903, 5.914, 15.04], [5.833, 1.713, 20.072], [8.874, 6.996, 23.228], [7.728, 8.752, 23.653], [5.82, 5.305, 19.93], [1.919, 2.21, 18.338], [8.864, 8.506, 20.28], [4.867, 6.996, 21.643], [10.17, 5.243, 23.593], [4.867, 3.495, 21.644], [2.147, 3.497, 21.831], [10.17, 8.74, 23.596], [0.733, 5.263, 19.965], [1.276, 6.261, 16.398], [6.992, 0.404, 18.24], [3.517, 6.619, 18.432], [7.925, 2.083, 17.403], [3.932, 8.826, 19.522], [7.396, 6.999, 21.843], [3.492, 0.098, 16.351], [9.832, 3.778, 19.564], [0.494, 3.746, 15.006], [1.107, 3.913, 17.626], [2.642, 9.805, 14.632], [1.074, 8.283, 13.106], [8.916, 9.28, 17.911], [2.357, 8.866, 17.115], [9.4, 6.715, 17.538], [5.36, 3.089, 16.037], [0.436, 1.23, 14.238], [4.119, 4.331, 16.157], [2.522, 8.164, 18.747], [3.159, 7.179, 14.696], [7.007, 2.919, 15.331], [9.243, 1.159, 16.276], [6.371, 8.976, 19.981], [2.012, 9.978, 12.683], [4.22, 2.036, 13.534], [4.513, 1.641, 15.303], [5.767, 4.932, 12.326], [1.408, 1.004, 16.699], [7.215, 3.113, 13.584], [8.699, 6.103, 13.312], [3.331, 3.716, 18.794], [8.095, 7.957, 16.869], [7.481, 4.799, 12.92]]}, "structure_after_r2SCAN": {"cell_angstrom": [10.5, 10.5, 29.0], "elements": "Si O Si Si Si O O O O Si O O Si O O O O O Si O O Si O O Si Si O Si O Si O O O O Si O O Si O Si O O O Si Si O Si Si Si O Si O O O Si O O O O O O O O Si O O O O O Si O O Hf O Hf O O O O O O Hf O O O Hf Hf O Hf O O Hf Hf Hf O O Hf O Hf O O Hf Hf Hf O Hf O O O Hf O O Hf Hf Hf O O O O O O Hf O O Hf O O O O O O O O O O Hf O O Hf Hf O O O O O O O Al O O Al O O O O Te Al O Al O Al Al O Te O", "tags": "000010011100010000011100110110011101101110000110110000111001101111001000221212122212212122222111211121122122221122122121122111222221111112111111111111111111111111111", "positions_angstrom": [[8.664, 9.329, 6.34], [10.185, 8.838, 6.279], [7.684, 6.596, 6.193], [7.259, 2.282, 8.619], [7.99, 8.91, 11.656], [2.057, 10.131, 6.261], [5.978, 1.662, 7.825], [2.681, 6.446, 12.343], [3.954, 8.778, 12.458], [2.812, 2.401, 9.175], [9.453, 3.037, 5.346], [3.985, 9.291, 7.736], [4.941, 5.082, 6.366], [9.944, 2.007, 10.496], [10.035, 4.465, 7.595], [1.264, 8.725, 8.325], [8.048, 9.364, 7.86], [1.68, 3.224, 8.392], [7.469, 8.053, 8.659], [5.291, 6.501, 13.016], [3.314, 7.606, 9.59], [1.205, 2.938, 13.774], [6.226, 5.941, 5.85], [8.746, 0.332, 5.73], [5.311, 4.37, 9.288], [3.884, 7.188, 13.17], [8.416, 2.32, 7.504], [8.625, 1.309, 11.146], [4.197, 3.181, 9.43], [5.539, 1.998, 6.279], [4.389, 0.881, 6.009], [10.522, 6.09, 12.771], [0.886, 7.358, 10.611], [7.544, 1.372, 9.923], [3.386, 0.126, 7.05], [2.05, 2.254, 10.621], [0.497, 4.509, 10.096], [2.026, 5.938, 6.214], [8.933, 10.232, 11.476], [5.064, 9.851, 11.755], [6.812, 3.759, 9.071], [6.88, 1.986, 5.356], [7.811, 8.13, 5.592], [4.512, 8.522, 9.037], [0.859, 4.606, 8.509], [5.602, 3.446, 12.976], [0.621, 3.047, 10.871], [1.22, 8.806, 6.703], [1.153, 6.98, 12.166], [5.393, 5.228, 10.62], [9.922, 4.499, 5.966], [8.8, 5.603, 5.571], [1.813, 5.718, 7.814], [5.887, 7.891, 8.519], [0.341, 0.777, 15.615], [0.459, 3.374, 12.418], [6.553, 9.52, 12.184], [4.932, 5.23, 7.97], [3.539, 5.602, 5.748], [2.041, 9.664, 10.687], [2.771, 2.808, 13.48], [0.9, 5.006, 5.45], [4.891, 9.644, 10.177], [1.852, 8.332, 9.757], [7.862, 8.159, 10.21], [8.44, 7.836, 12.725], [4.967, 3.49, 6.055], [1.839, 7.519, 5.96], [4.458, 0.741, 12.359], [8.409, 1.913, 5.932], [7.998, 6.759, 7.807], [3.024, 1.074, 8.294], [6.627, 5.561, 21.924], [7.739, 3.811, 21.633], [5.45, 10.757, 18.935], [10.46, 10.809, 21.436], [0.279, 9.665, 15.448], [8.07, 2.062, 23.447], [5.272, 9.976, 17.004], [5.261, 2.059, 23.399], [10.459, 3.804, 21.431], [3.963, 10.808, 23.022], [1.245, 2.29, 19.761], [2.491, 10.808, 21.63], [7.74, 10.813, 21.634], [5.632, 7.51, 19.218], [1.375, 2.058, 21.912], [9.031, 5.588, 19.672], [1.377, 9.058, 21.915], [2.819, 9.06, 23.445], [2.818, 2.061, 23.438], [9.215, 3.809, 23.02], [1.377, 5.557, 21.913], [10.3, 5.225, 16.124], [6.951, 7.515, 17.697], [8.104, 2.05, 12.466], [6.628, 9.063, 21.922], [9.218, 4.121, 17.387], [10.213, 7.249, 19.431], [9.136, 2.122, 19.065], [5.211, 10.811, 21.439], [5.432, 3.801, 19.309], [3.014, 5.369, 17.175], [9.214, 10.811, 23.022], [8.072, 5.56, 23.449], [1.795, 8.328, 15.409], [10.513, 2.06, 23.392], [5.261, 5.56, 23.398], [2.489, 7.308, 21.631], [6.625, 2.062, 21.922], [6.235, 3.3, 17.516], [1.398, 8.495, 19.51], [3.964, 7.308, 23.023], [3.961, 3.808, 23.022], [8.623, 10.53, 19.465], [10.458, 7.308, 21.432], [5.261, 9.058, 23.395], [3.851, 1.302, 18.091], [2.818, 5.558, 23.444], [8.978, 6.059, 14.97], [6.125, 2.034, 19.879], [9.217, 7.309, 23.023], [8.071, 9.065, 23.449], [6.138, 5.601, 19.724], [2.19, 2.452, 18.16], [9.226, 8.829, 20.063], [5.21, 7.309, 21.438], [10.513, 5.557, 23.388], [5.21, 3.809, 21.44], [2.49, 3.81, 21.627], [10.513, 9.054, 23.391], [1.083, 5.587, 19.738], [1.509, 6.482, 16.256], [7.241, 0.741, 18.06], [3.815, 6.872, 18.272], [8.158, 2.38, 17.234], [4.254, 9.094, 19.382], [7.739, 7.312, 21.639], [3.765, 0.312, 16.238], [10.166, 4.073, 19.356], [0.71, 3.963, 14.896], [1.314, 4.149, 17.51], [2.866, 10.025, 14.518], [1.253, 8.439, 13.1], [9.069, 9.574, 17.675], [2.642, 9.114, 17.0], [9.701, 7.047, 17.336], [5.563, 3.341, 15.87], [0.669, 1.414, 14.134], [4.3, 4.566, 15.989], [2.855, 8.416, 18.622], [3.437, 7.418, 14.675], [7.211, 3.128, 15.182], [9.485, 1.432, 16.138], [6.712, 9.278, 19.77], [2.179, 10.121, 12.607], [4.374, 2.227, 13.404], [4.71, 1.878, 15.159], [5.917, 5.099, 12.241], [1.644, 1.228, 16.57], [7.385, 3.265, 13.439], [8.839, 6.228, 13.244], [3.598, 3.959, 18.618], [8.352, 8.218, 16.64], [7.65, 4.941, 12.767]]}, "run_times": ["melt and quench of 2 cells with the learned potential PET-MAD, 64 runs (165 atoms): 1,908 to 4,987 s each on 4 vCPUs (AMD EPYC, Intel Xeon).", "r²SCAN relaxation, 128 runs (165 atoms): 108 to 736 s each on 16 vCPUs (AMD EPYC, Intel Xeon).", "HSE06 single point, 4 runs (165 atoms): 373 to 729 s each on 16 vCPUs (AMD EPYC, Intel Xeon)."]}